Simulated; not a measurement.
{"formula": "In2H2Te2SO11", "space_group": "C2/c", "property": "effective masses", "method": {"name": "r²SCAN+rVV10 without spin–orbit coupling or phonons, as the bare bands' conductivity masses, averaged over each edge's carriers at 300 K", "program": "The DFT code and BoltzTraP2 26.3.1", "known_error": "We have no test on bands as narrow as its holes', whose masses depend strongly on the functional, and whose real carriers often hop as small polarons, while in our tests the electrons' masses of 12 semiconductors were 8% off HSE06's."}, "notes": ["A carrier's mass is the harmonic mean over directions.", "The distance to the next band is the least at one k-point, among the states within 0.1 eV of the edge.", "Spin–orbit coupling on its heavy atoms can change the masses markedly.", "Coordinates of k are in the reciprocal axes of the conventional cell.", "The remaining notes are on the crystal's structure and ground state.", "The gap in r²SCAN+rVV10 is typically 20 to 30% too narrow, by our tests."], "values": {"electron_mass_mₑ": 1.0, "electron_masses_by_direction_mₑ": {"at 13° from the normal to the ab plane": 0.68, "along b": 1.3, "at 13° from a": 1.3}, "electron_density_of_states_mass_mₑ": 1.0, "effective_density_of_conduction_states_at_300_K_per_cm3": 2.6e+19, "conduction_bottom_at": "zone-boundary point k = (1, 0, 0)", "distance_to_the_next_conduction_band_eV": 0.24, "hole_mass_mₑ": 5.5, "hole_masses_by_direction_mₑ": {"along b": 2.6, "at 9° from [10−1]": 9.8, "at 6° from [101]": 17}, "hole_density_of_states_mass_mₑ": 5.2, "effective_density_of_valence_states_at_300_K_per_cm3": 2.9e+20, "valence_top_at": "Γ", "distance_to_the_next_valence_band_eV": 0.0}, "structure": {"cell": {"a": 17.527, "b": 6.757, "c": 16.488, "beta": 108}, "sites": [["In", "8f", 0.1736, 0.2266, 0.0423], ["In", "8f", 0.2161, 0.0679, 0.272], ["H", "8f", 0.0155, 0.4191, 0.1457], ["H", "8f", 0.0872, 0.0668, 0.1337], ["Te", "8f", 0.0853, 0.3766, 0.5659], ["Te", "8f", 0.1364, 0.416, 0.8185], ["S", "8f", 0.0797, 0.0758, 0.3878], ["O", "8f", 0.008, 0.0349, 0.8865], ["O", "8f", 0.0581, 0.4772, 0.6628], ["O", "8f", 0.0598, 0.387, 0.0012], ["O", "8f", 0.0647, 0.2928, 0.3837], ["O", "8f", 0.1076, 0.0132, 0.3156], ["O", "8f", 0.1449, 0.0431, 0.4699], ["O", "8f", 0.1443, 0.0911, 0.1436], ["O", "8f", 0.1929, 0.483, 0.6068], ["O", "8f", 0.1941, 0.2527, 0.7637], ["O", "8f", 0.1998, 0.3767, 0.303], ["O", "8f", 0.2031, 0.3458, 0.9309]], "relaxed_in": "r²SCAN+rVV10", "starting_structure": "a measured one from the Crystallography Open Database"}, "ground_state": {"method": "r²SCAN+rVV10", "program": "dft", "energy_above_hull_meV_per_atom": 0, "magnetic_order": "none"}, "run_times": {"this_property": ["r²SCAN+rVV10 single point with band energies, 6 runs (72 atoms, 15 k-points): from 28 s (bands at 20 k-points) to 4.8 min (bands at 320 k-points) on 16 vCPUs, summing to 17 min.", "BoltzTraP2, band interpolation and Boltzmann transport (72 atoms, 16 bands, 508 irreducible k-points): 11 s on 4 vCPUs (AMD EPYC).", "Together these used 4.7 vCPU-hours."]}}